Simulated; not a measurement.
{"formula": "TaBSe", "space_group": "R-3m", "property": "optical response and colour of a metal", "method": {"name": "r²SCAN+rVV10", "program": "dft", "known_error": "In our tests on 21 metals, its reflectance near 633 nm missed the measured one by 4 percentage points in the median, but by 19 to 28 in copper, TiN and AuAl₂, and in an earlier test by 38 in VN."}, "notes": ["The spectrum is that of independent particles, without local fields or spin–orbit coupling. The free electrons' damping isn't calculated, but taken as 0.1 eV. The transitions between bands are smeared by 0.1 eV, and their lifetimes, which would smooth peaks and dips, are left out.", "A reflectance is a flat surface's at normal incidence, and the colour is that of its mirror reflection in daylight. They and ε are means over polarisations. The film is free-standing and has that mean ε, and the sunlight is AM1.5G. The sphere is far smaller than the wavelength, and a value for a range is a mean over photon energy. The dip is the lowest clear local minimum from 390 to 750 nm, and its place is only rough.", "Local fields would change ε most for light polarised perpendicular to its layers.", "The lowest plasmon is taken as the first energy at which ε₁ rises through zero with an ε₂ under 2, or under 5 if that zero is sharp. The strongest peak of energy loss can lie far higher. Over 8 eV ε₁ often grazes zero, so the plasmon can be many eV wide, and another zero could have counted. Its energy hasn't been tested against measurement."], "structure": {"cell": {"a": 3.246, "c": 29.65}, "sites": [["Ta", "6c", 0, 0, 0.0521], ["B", "6c", 0, 0, 0.3338], ["Se", "6c", 0, 0, 0.2215]], "relaxed_in": "r²SCAN+rVV10", "starting_structure": "a calculated one from the Alexandria database"}, "values": {"unscreened_plasma_energy_of_free_electrons_eV": 2.93, "least_unscreened_plasma_energy_over_polarisations_eV": 0.59, "polarisation_of_plasmon_and_onset": "across c", "lowest_plasmon_eV": 22.88, "interband_onset_eV": null, "reflectance_percent": {"450 nm": 42, "550 nm": 39, "633 nm": 46, "650 nm": 47}, "permittivity_at_633_nm": {"ε1": 8.5, "ε2": 12}, "dip_in_reflectance": {"wavelength_nm": 520, "reflectance_percent": 35}, "interband_ε2": {"0.5 eV": 21, "0.75 eV": 17, "1 eV": 16, "1.25 eV": 13, "1.5 eV": 11, "2 eV": 11, "3 eV": 14, "5 eV": 13}, "colour_CIELAB": {"L*": 69, "a*": 9, "b*": -1, "C*": 9}, "sunlight_absorbed_by_an_opaque_piece_percent": 55, "daylight_through_a_10_nm_film_percent": 38, "width_of_hyperbolic_range_eV": 0.06, "absorption_of_a_small_sphere_in_water_um2_per_um3": {"400 to 700 nm": 11, "700 to 1350 nm": 4.8}, "mean_interband_ε2_from_800_to_2500_nm": 15}, "ground_state": {"method": "r²SCAN+rVV10", "program": "dft", "energy_above_hull_meV_per_atom": 0, "magnetic_order": "none"}, "notes_on_the_results": {"notes": ["The free electrons' plasma energy is 2.93 eV (3.6 across c and 0.6 along c). The plasmon is given for light polarised across c, where the crystal conducts best. That polarisation's ε₁ first rises through zero at 0.88 eV, but with an ε₂ of 25 that is too damped to count as a plasmon. The lowest zero that is sharp, or has little loss, is the plasmon at 22.88 eV.", "Up to 8 eV, the mean ε₂ of the transitions between bands has local peaks of 15 at 2.8 eV and 15 at 5.4 eV. For light polarised across c, the ε₂ of the transitions between bands is already over 1 at 0.3 eV, the lowest energy that is looked at, so no onset is given. A clear window, in which it stays under 1 just above the plasmon, is looked for only where the plasmon lies under 5 eV.", "At 633 nm, depending on the polarisation, it reflects 47% across c and 45% along c, a contrast of 2 points.", "Between 0.5 and 5 eV, a small sphere of it in water absorbs with its most prominent peak at 2.24 eV, where its cross-section for each volume is 14 μm² per μm³ and ε is 2.1 + 8.4i for the polarisation that absorbs most. By 5 eV that cross-section has risen further, to 27. The sphere's plasmon needs ε₁ near −3.5 and a small ε₂.", "From 0.3 eV, the lowest energy that is looked at, to 0.36 eV the crystal is hyperbolic: ε₁ is negative for one polarisation and positive for another, and in both larger in size than ε₂. The loss matters least at 0.30 eV, where ε is −91 + 76i across c and 15 + 3.3i along c. Its upper end is set by the negative ε₁, and just beyond it ε is −54 + 55i across c."]}, "run_times": {"this_property": ["r²SCAN+rVV10 single point with independent-particle optics (6 atoms, 784 k-points, 39 empty bands): 14 min on 4 vCPUs (AMD EPYC)."]}}